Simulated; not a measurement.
{"formula": "C22H12N2O2S", "space_group": "P-1", "property": "relaxed structure and formation energy", "method": {"name": "r²SCAN+rVV10", "program": "dft", "known_error": "On molecular and organic crystals with hydrogen in our tests, none with a Hubbard U, it put 14 formation energies 0.1 eV per atom below their measured enthalpies, and made volumes 5% too small, on average. Its competing phases and elements may have used any of our builds. Put on one zero, their energies agreed within 0.13 meV per atom in nine of ten, but about one magnetic run in fifty ended in another state."}, "notes": ["The hull is built from a list of measured and predicted phases of these elements, in the same method. Most of those were relaxed by a learned potential and then loosely by DFT, which in a few left the potential's cell as it was.", "The formation energy leaves out zero-point energy, which matters with so much hydrogen.", "The cohesive energy is relative to free atoms, and not to free molecules.", "An organic compound can lie far above the hull and still keep, since its bonds change only over high barriers.", "The groups are judged by their atoms' distances, and leave out bonds to metals.", "A label such as C1 counts that element's sites, in the structure's order.", "The formation energy is relative to graphite, H₂ molecules, O₂ molecules, N₂ molecules and orthorhombic S₈.", "Our list of phases has no other structure of this formula, so none was compared."], "caution": "Some of these results are doubtful; see the notes after them.", "values": {"formation_energy_eV_per_atom": -0.027, "energy_above_hull_meV_per_atom": 243, "cohesive_energy_eV_per_atom": 5.57, "band_gap_eV": 1.08, "gap_is_direct": true, "least_direct_gap_eV": 1.08, "density_g_per_cm3": 1.61, "volume_Å3_per_atom": 9.75, "magnetic_order": "none", "covalent_groups_of_non_metals_per_formula_unit": {"C22H12N2O2S": 1}, "dimensions_of_bonding": 0, "is_polar": false, "nearest_neighbours_Å": {"C–H": 1.08, "C–N": 1.3, "C–C": 1.37, "O–S": 1.44}, "neighbours": {"C1, C2, C3, C4, C7, C10, C15, C17, C18, C20, C21 and C22": "1 H at 1.08 to 1.09 Å and 2 C at 1.37 to 1.42 Å (C–C–C 119 to 122°)", "C5, C6, C8, C11, C13, C14, C16 and C19": "3 C at 1.40 to 1.48 Å", "C9 and C12": "1 N at 1.30 Å and 2 C at 1.43 to 1.52 Å", "H1, H2, H3, H4, H5, H6, H7, H8, H9, H10, H11 and H12": "1 C at 1.08 to 1.09 Å", "O1 and O2": "1 S at 1.44 Å", "N1 and N2": "1 C at 1.30 Å and 1 S at 1.66 Å (C–N–S 107 to 108°)", "S": "2 O at 1.44 Å (118° apart) and 2 N at 1.66 Å"}, "lowest_mixture_of_other_formulas": [{"formula": "C", "share_of_atoms": 0.564}, {"formula": "(NH4)2S", "space_group": "Fm-3m", "share_of_atoms": 0.282, "formation_energy_eV_per_atom": -0.377, "structure_is_from": "OQMD"}, {"formula": "H2O", "space_group": "R-3", "share_of_atoms": 0.154, "formation_energy_eV_per_atom": -1.067, "structure_is_from": "the Materials Project"}], "energy_above_that_mixture_meV_per_atom": 243}, "measured": ["Measured at 173 K: a = 7.175 Å, b = 10.612 Å, c = 10.682 Å, α = 97.97°, β = 92.94° and γ = 97.68° (Chem.Commun., 2014; COD 7112222). The relaxed volume is 4.5% smaller. In the measured cell, the relaxed fractional coordinates put every atom but H within 0.14 Å of its measured place, and every H within 0.25 Å. A measured place of H is often rough, above all where it was found with X-rays, which hardly see H and put it too near the atom that it is bonded to.", "Measured: volume 10.21 Å³/atom (173 K, diffraction)."], "structure": {"cell": {"a": 7.035, "b": 10.478, "c": 10.571, "alpha": 97.68, "beta": 93.02, "gamma": 98.95}, "sites": [["C", "2i", 0.1002, 0.3213, 0.467], ["C", "2i", 0.1152, 0.1925, 0.4836], ["C", "2i", 0.1239, 0.3594, 0.349], ["C", "2i", 0.1503, 0.1029, 0.3833], ["C", "2i", 0.1608, 0.2699, 0.2445], ["C", "2i", 0.1732, 0.1379, 0.2596], ["C", "2i", 0.1837, 0.3097, 0.1237], ["C", "2i", 0.2078, 0.0504, 0.1491], ["C", "2i", 0.2133, 0.9148, 0.1528], ["C", "2i", 0.2206, 0.2256, 0.0203], ["C", "2i", 0.2345, 0.0944, 0.0298], ["C", "2i", 0.2511, 0.8255, 0.0343], ["C", "2i", 0.2738, 0.0078, 0.9148], ["C", "2i", 0.2814, 0.8742, 0.9152], ["C", "2i", 0.3061, 0.0604, 0.8002], ["C", "2i", 0.3178, 0.7923, 0.8013], ["C", "2i", 0.3287, 0.658, 0.7939], ["C", "2i", 0.3392, 0.9837, 0.6906], ["C", "2i", 0.3449, 0.8499, 0.687], ["C", "2i", 0.3647, 0.5868, 0.6811], ["C", "2i", 0.3787, 0.7739, 0.5724], ["C", "2i", 0.3891, 0.6439, 0.5691], ["H", "2i", 0.0702, 0.3891, 0.5473], ["H", "2i", 0.0966, 0.1626, 0.5772], ["H", "2i", 0.1134, 0.4579, 0.3323], ["H", "2i", 0.1602, 0.0047, 0.3994], ["H", "2i", 0.1696, 0.4092, 0.1123], ["H", "2i", 0.236, 0.2633, 0.9306], ["H", "2i", 0.3081, 0.6099, 0.8772], ["H", "2i", 0.3069, 0.1628, 0.796], ["H", "2i", 0.3742, 0.4844, 0.6799], ["H", "2i", 0.3632, 0.0274, 0.604], ["H", "2i", 0.3952, 0.8198, 0.4867], ["H", "2i", 0.4141, 0.5864, 0.4804], ["O", "2i", 0.0225, 0.6182, 0.2117], ["O", "2i", 0.3711, 0.6675, 0.2734], ["N", "2i", 0.1858, 0.854, 0.2514], ["N", "2i", 0.2515, 0.7062, 0.0548], ["S", "2i", 0.2059, 0.6991, 0.206]], "relaxed_in": "r²SCAN+rVV10", "before_relaxation": {"source": "a measured one from the Crystallography Open Database", "space_group": "P-1", "cell": {"a": 7.175, "b": 10.612, "c": 10.682, "alpha": 97.97, "beta": 92.94, "gamma": 97.68}, "sites": [["C", "2i", 0.0981, 0.3185, 0.4652], ["C", "2i", 0.1134, 0.1913, 0.4812], ["C", "2i", 0.1211, 0.3554, 0.3493], ["C", "2i", 0.1486, 0.1026, 0.3821], ["C", "2i", 0.1574, 0.2671, 0.2446], ["C", "2i", 0.1709, 0.1368, 0.2592], ["C", "2i", 0.1791, 0.3054, 0.1245], ["C", "2i", 0.2071, 0.0503, 0.1491], ["C", "2i", 0.2153, 0.9152, 0.1527], ["C", "2i", 0.2162, 0.2226, 0.0223], ["C", "2i", 0.2323, 0.0924, 0.0314], ["C", "2i", 0.2547, 0.8265, 0.0347], ["C", "2i", 0.2726, 0.0065, 0.9164], ["C", "2i", 0.2838, 0.8752, 0.9157], ["C", "2i", 0.3043, 0.0581, 0.8028], ["C", "2i", 0.32, 0.7936, 0.8024], ["C", "2i", 0.3322, 0.6612, 0.7938], ["C", "2i", 0.3391, 0.9832, 0.6949], ["C", "2i", 0.3468, 0.8509, 0.69], ["C", "2i", 0.3681, 0.591, 0.682], ["C", "2i", 0.3808, 0.7753, 0.576], ["C", "2i", 0.3915, 0.6481, 0.5716], ["H", "2i", 0.0783, 0.3761, 0.5421], ["H", "2i", 0.0816, 0.1605, 0.5673], ["H", "2i", 0.1156, 0.4399, 0.34], ["H", "2i", 0.1547, 0.0171, 0.3979], ["H", "2i", 0.1768, 0.3973, 0.1203], ["H", "2i", 0.2323, 0.2517, 0.9436], ["H", "2i", 0.301, 0.6224, 0.875], ["H", "2i", 0.3051, 0.1425, 0.8004], ["H", "2i", 0.363, 0.4986, 0.6808], ["H", "2i", 0.3649, 0.0196, 0.615], ["H", "2i", 0.4059, 0.8176, 0.4989], ["H", "2i", 0.4213, 0.6015, 0.5004], ["O", "2i", 0.0404, 0.6244, 0.2112], ["O", "2i", 0.3796, 0.6735, 0.27], ["N", "2i", 0.1913, 0.8566, 0.2503], ["N", "2i", 0.2597, 0.7098, 0.0546], ["S", "2i", 0.216, 0.7029, 0.2052]]}}, "notes_on_the_results": {"notes": ["DFT reaches this structure both by itself and after a learned potential has taken the relaxation's first steps. No distortion of lower symmetry was looked for, except any that an order of spins or orbitals brings, so the crystal may be unstable against one.", "The strongest bonds, judged by their lengths, form separate C₂₂H₁₂O₂N₂S groups, and the shortest contact between those is H–H at 2.36 Å. Between atoms other than H it is C–O at 3.17 Å.", "No moments survive from a start with parallel spins.", "The band gap is direct, at the zone-boundary point k = (0, 0, 0.5). Here k is in the reciprocal axes of the conventional cell.", "In our tests on crystals of molecules, so narrow a gap in r²SCAN+rVV10 was typically 25 to 40% narrower than HSE06's, which may itself be too narrow."]}, "run_times": {"relaxation_and_ground_state": ["The learned potential PET-MAD, first guess at the structure, which DFT may not use (78 atoms): 87 s on 4 vCPUs (AMD EPYC).", "r²SCAN+rVV10 single point, 2 runs (78 atoms, spin-polarised): 16 s (18 k-points) and 46 s (12 k-points) on 16 vCPUs.", "r²SCAN+rVV10 relaxation, 4 runs (78 atoms): from 9 s (18 k-points, 2 steps) to 82 s (60 k-points, 2 steps) on 16 vCPUs, summing to 2.8 min.", "r²SCAN+rVV10 single point with band energies, 2 runs (78 atoms, 18 k-points): 21 s (bands at 38 k-points) and 34 s (bands at 83 k-points) on 16 vCPUs (AMD EPYC).", "Together these used 82 vCPU-minutes."]}}